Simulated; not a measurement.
{"formula": "TiTaGaC", "space_group": "P6_3mc", "property": "optical response and colour of a metal", "method": {"name": "r²SCAN", "program": "dft", "known_error": "In our tests on 21 metals, its reflectance near 633 nm missed the measured one by 4 percentage points in the median, but by 19 to 28 in copper, TiN and AuAl₂, and in an earlier test by 38 in VN."}, "notes": ["The spectrum is that of independent particles, without local fields or spin–orbit coupling. The free electrons' damping isn't calculated, but taken as 0.1 eV. The transitions between bands are smeared by 0.1 eV, and their lifetimes, which would smooth peaks and dips, are left out.", "A reflectance is a flat surface's at normal incidence, and the colour is that of its mirror reflection in daylight. They and ε are means over polarisations. The film is free-standing and has that mean ε, and the sunlight is AM1.5G. The sphere is far smaller than the wavelength, and a value for a range is a mean over photon energy. The dip is the lowest clear local minimum from 390 to 750 nm, and its place is only rough.", "The lowest plasmon is taken as the first energy at which ε₁ rises through zero with an ε₂ under 2, or under 5 if that zero is sharp. The strongest peak of energy loss can lie far higher. Over 8 eV ε₁ often grazes zero, so the plasmon can be many eV wide, and another zero could have counted. Its energy hasn't been tested against measurement."], "structure": {"cell": {"a": 3.077, "c": 13.481}, "sites": [["Ti", "2b", "1/3", "2/3", 0], ["Ta", "2b", "1/3", "2/3", 0.3222], ["Ga", "2b", "1/3", "2/3", 0.6591], ["C", "2a", 0, 0, 0.4156]], "relaxed_in": "r²SCAN", "starting_structure": "a calculated one from the Open Quantum Materials Database"}, "values": {"unscreened_plasma_energy_of_free_electrons_eV": 3.69, "polarisation_of_plasmon_and_onset": "none, as they are those of the mean ε", "lowest_plasmon_eV": 19.4, "interband_onset_eV": null, "reflectance_percent": {"450 nm": 50, "550 nm": 46, "633 nm": 49, "650 nm": 50}, "permittivity_at_633_nm": {"ε1": 4.6, "ε2": 19}, "dip_in_reflectance": {"wavelength_nm": 520, "reflectance_percent": 45}, "interband_ε2": {"0.5 eV": 26, "0.75 eV": 30, "1 eV": 28, "1.25 eV": 28, "1.5 eV": 21, "2 eV": 18, "3 eV": 17, "5 eV": 15}, "colour_CIELAB": {"L*": 74, "a*": 4, "b*": -2, "C*": 4}, "sunlight_absorbed_by_an_opaque_piece_percent": 48, "daylight_through_a_10_nm_film_percent": 26, "width_of_hyperbolic_range_eV": 0.0, "absorption_of_a_small_sphere_in_water_um2_per_um3": {"400 to 700 nm": 12, "700 to 1350 nm": 5.0}, "mean_interband_ε2_from_800_to_2500_nm": 27}, "ground_state": {"method": "r²SCAN", "program": "dft", "energy_above_hull_meV_per_atom": 0, "magnetic_order": "none"}, "notes_on_the_results": {"notes": ["The free electrons' plasma energy is 3.69 eV (3.7 across c and 3.8 along c). The mean ε₁ first rises through zero at 0.62 eV, but with an ε₂ of 34 that is too damped to count as a plasmon. The lowest zero that is sharp, or has little loss, is the plasmon at 19.40 eV.", "Up to 8 eV, the mean ε₂ of the transitions between bands has local peaks of 30 at 0.8 eV and 16 at 5.0 eV. It is already over 1 at 0.3 eV, the lowest energy that is looked at, so no onset is given. A clear window, in which it stays under 1 just above the plasmon, is looked for only where the plasmon lies under 5 eV.", "At 633 nm, depending on the polarisation, it reflects 51% across c and 46% along c, a contrast of 5 points.", "Between 0.5 and 5 eV, a small sphere of it in water absorbs with its most prominent peak at 3.96 eV, where its cross-section for each volume is 34 μm² per μm³ and ε is 0.41 + 10i for the polarisation that absorbs most. The sphere's plasmon needs ε₁ near −3.5 and a small ε₂.", "From 4.97 eV to 5.90 eV, ε₁ is negative for one polarisation and positive for another, and that is the widest of several such stretches. But to count as hyperbolic it has to be larger in size than ε₂ in both, and no such range is 0.05 eV wide. Within that stretch it comes nearest at 5.60 eV, where ε is −3.0 + 11i across c and 2.3 + 13i along c."]}, "run_times": {"this_property": ["r²SCAN single point with independent-particle optics (8 atoms, 784 k-points, 99 bands, k·p interpolation between the k-points): 75 s on 4 vCPUs (AMD EPYC)."]}}